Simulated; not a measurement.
{"molecule": "ZrS", "what": "How zirconium monosulfide ionises, takes up an electron and breaks into ions, in the gas", "formula": "SZr", "about": "Each species is calculated as one molecule in vacuum, in its lowest form found. Molecules are chosen to fill series, and some have never been made.", "series": ["The ions of MS, in the gas", "Ions by the loss of S from MS, in the gas"], "method": {"program": "PySCF 2.15.1, with density fitting. Our own code converges most of its orbitals, by direct minimisation, moves the atoms, and does some of its sums in a faster order.", "structures": "Relaxed in ωB97X-D3(BJ) and def2-TZVP (def2-SVP on C and H past 12 atoms), with core potentials beyond Kr, and with diffuse s and p functions for an anion. Differences of its forces gave the harmonic vibrations. Hirshfeld's charges and spins rest on spherical, spin-restricted Hartree–Fock atoms in their ground configurations, with fractional fillings.", "search": "A neutral's shapes, conformers and spins were searched with the learned potential OrbMol-v2, and then with DFT. Each ion was relaxed in its likely spins, first in def2-SVP, from the neutral's structure, from forms that the potential proposed and, with up to 8 atoms, from stretched and bent ones. It's the lowest form that any start reached, even if its bonds changed. Other isomers weren't searched for, and may lie lower.", "energies": "Differences of single points on those structures, with all electrons and scalar relativity (X2C), in x2c-TZVPPall with diffuse s, p and d functions (on H, x2c-TZVPall with a diffuse s). Each electronic state is the lowest found in ωB97X-D3(BJ), and the other methods start from it. Open shells are unrestricted, and so is a singlet where that was found to lower it. The main method is ωB97M-V, whose VV10 term is added after convergence, and B2GP-PLYP is a double hybrid. Each species has the spin that is lowest in ωB97M-V, unless all three other functionals put another lower. PBE0, and r²SCAN more so, tend to spread a hole or an extra electron too widely, which makes such ions too stable. An anion counts only if it holds its electron, in ωB97M-V and at its own structure, since the energy of one that doesn't depends on the basis.", "CCSD(T)": "On BHandHLYP's determinant of the same state, in x2c-QZVPPall with diffuse s to f functions (on H, x2c-TZVPPall with diffuse s and p). The empty orbitals are cut to the natural ones with fillings over about 10⁻⁴, and MP2 adds the rest. The valence is correlated, with the outer core of groups 1 to 12 and the filled d shell of groups 13 and 14. It isn't extrapolated to a complete basis.", "shared_terms": "Every method's value includes the same spin–orbit shift, from two-component X2C with Boettger's screening, in a split-valence basis, with 30% exact and 70% non-collinear Slater exchange, whose spin part is scaled where a transition metal's spin would otherwise change. In tests that scaling itself lowered a state by up to 0.14 eV (2% of an ionisation energy), and which states had it isn't recorded. The shift can also miss much of a degenerate level's lowering, which matters most in small radicals of heavy metals. Adiabatic values and thresholds are for 0 K, with the same unscaled zero-point energies. Vertical ones have none. An affinity is positive where the anion lies below the neutral."}, "checks_against_measurements": ["On 24 measured vertical ionisation energies of transition metals' compounds (d⁰ and d¹⁰ halides and oxides, metallocenes and two carbonyls), ωB97M-V is off by a mean of 0.22 eV (2.3%), which passes the limit of 5% that was set beforehand, as do its trends. It had no case like this one, so this counts as unchecked.", "On 23 measured adiabatic ionisation energies of transition metals' compounds (small oxides, carbonyls, Cp compounds and three monofluorides), ωB97M-V is off by a mean of 0.22 eV (2.9%), which passes the limit of 5% that was set beforehand, as do its trends. It had no case like this one, so this counts as unchecked.", "On 36 measured adiabatic electron affinities of transition metals' compounds (mostly oxides and carbonyls, with only two halides), ωB97M-V is off by a mean of 0.20 eV (9.8%), which passes the limit of 12% that was set beforehand, as do its trends. It had no case like this one, so this counts as unchecked.", "On 14 measured vertical detachment energies (two thirds of them of metal halides' closed-shell anions), ωB97M-V is off by a mean of 0.13 eV (2.7%), but that is too few to judge. It gave no value for 1 more. Its mean signed error is -2.0%, and its largest is 0.22 eV. Its differences between related molecules are 17% off, and 5 of the 5 that are clearly not zero have the right sign. The other methods' mean errors are PBE0-D3(BJ) 11.1% on 14, r²SCAN-D4 15.0% on 14, B2GP-PLYP-D3(BJ) 5.4% on 14, CCSD(T) 1.2% on 14.", "On 16 measured thresholds of dissociative ionisation (of halomethanes, three hydrides and three carbonyls), ωB97M-V is off by a mean of 0.25 eV (2.1%), which passes the limit of 3% that was set beforehand, as do its trends. It had no case like this one, so this counts as unchecked.", "Vertical affinities and the other thresholds have no check of their own."], "check_of_the_search": "120 of these molecules, of up to 25 atoms, were drawn at random and calculated again from other starts, with twice the search. Of 63 main-group ones, 59 kept their ionisation energies and adiabatic affinity within 0.05 eV (about 0.5% of an ionisation energy), and in 1 a value changed by over 0.2 eV or only one search found the ion. Of 57 with a transition metal, 54 kept their ionisation energies and adiabatic affinity within 0.05 eV (about 0.5% of an ionisation energy), and in none a value changed by over 0.2 eV or only one search found the ion.", "check_in_a_second_code": "Psi4 1.11 repeated ωB97M-V's single points for 56 small molecules drawn at random, from its own first guess and with no search for the electronic state. Of 99 adiabatic ionisation energies and affinities, 88 agree within 0.02 eV (about 0.2% of an ionisation energy, or 1% of an affinity), and 9 differ by over 0.1 eV. In 8 of those Psi4's total energies are the higher, as they would be if it stopped in a higher state. The median difference is 0.3 meV. ", "doubts": ["One determinant may give only part of the spin–orbit lowering of the free Zr, so thresholds that produce it may be too high.", "One determinant may give only part of the spin–orbit lowering of the free Zr⁺, so thresholds that produce it may be too high.", "One determinant may give only part of the spin–orbit lowering of the free Zr⁻, so thresholds that produce it may be too high.", "Some of these results are doubtful; see the notes after them."], "ionisation": {"vertical_ionisation_energy": {"eV": {"ωB97M-V": 6.82, "PBE0-D3(BJ)": 6.83, "r²SCAN-D4": 6.9, "B2GP-PLYP-D3(BJ)": 6.82, "CCSD(T)": 6.93}, "agreement": "They agree on its sign, and span 0.11 eV (2% of ωB97M-V's).", "of_which_eV": {"spin–orbit": 0.02}}, "adiabatic_ionisation_energy": {"eV": {"ωB97M-V": 6.82, "PBE0-D3(BJ)": 6.84, "r²SCAN-D4": 6.91, "B2GP-PLYP-D3(BJ)": 6.84, "CCSD(T)": 6.94}, "agreement": "They agree on its sign, and span 0.12 eV (2% of ωB97M-V's).", "of_which_eV": {"zero-point": 0.0, "spin–orbit": 0.02}}, "the_ion's_relaxation_from_the_neutral's_structure_in_ωB97M-V_eV": -0.01, "the_orbital_that_is_emptied_in_ωB97M-V": {"percent_on": {"Zr 5s": 60, "Zr 4d": 36, "beyond the free atoms' filled and partly filled shells": 4}, "rms_radius_Å": 1.8, "note": "One of the two states is a broken-symmetry singlet, which can make this orbital too local.", "without_that_electron_it_is_a": "doublet"}}, "attachment": {"vertical_electron_affinity": {"eV": {"ωB97M-V": 1.32, "PBE0-D3(BJ)": 1.27, "r²SCAN-D4": 1.2, "B2GP-PLYP-D3(BJ)": 1.2, "CCSD(T)": 1.41}, "agreement": "They agree on its sign, and span 0.21 eV (16% of ωB97M-V's).", "of_which_eV": {"spin–orbit": 0.0}}, "adiabatic_electron_affinity": {"eV": {"ωB97M-V": 1.41, "PBE0-D3(BJ)": 1.35, "r²SCAN-D4": 1.3, "B2GP-PLYP-D3(BJ)": 1.3, "CCSD(T)": 1.52}, "agreement": "They agree on its sign, and span 0.22 eV (16% of ωB97M-V's).", "of_which_eV": {"zero-point": 0.0, "spin–orbit": 0.0}}, "anion's_vertical_detachment_energy": {"eV": {"ωB97M-V": 1.56, "PBE0-D3(BJ)": 1.31, "r²SCAN-D4": 1.21, "B2GP-PLYP-D3(BJ)": 1.35, "CCSD(T)": 1.62}, "agreement": "They agree on its sign, and span 0.41 eV (26% of ωB97M-V's).", "of_which_eV": {"spin–orbit": 0.02}}, "the_ion's_relaxation_from_the_neutral's_structure_in_ωB97M-V_eV": -0.08, "the_extra_electron's_orbital_in_the_relaxed_anion_in_ωB97M-V": {"percent_on": {"Zr 5s": 79, "Zr 4d": 6, "beyond the free atoms' filled and partly filled shells": 12}, "rms_radius_Å": 2.5, "without_that_electron_it_is_a": "triplet"}}, "breaking": {"a_threshold_is": "The least energy that an electron has to bring, for two parts at rest in their lowest forms. An ion can appear later than that, since no barrier or rate of breaking is calculated, and attachment happens only at the molecule's resonances, which aren't calculated either. A negative threshold means that the step gives out energy. To break a bond into neutrals or an ion pair, an electron usually has to excite the molecule first, which can take several eV more than the energy given. Only the breaks that are listed were calculated, and another, such as one within a ligand or the loss of H2 or HX, may need less.", "breaks": [{"parts": [{"species": "Zr", "name": "zirconium atom", "spins": {"Zr": "triplet", "Zr⁺": "quartet", "Zr⁻": "quartet"}, "in_ωB97M-V_eV": {"adiabatic ionisation energy": 6.56, "adiabatic electron affinity": 0.29}}, {"species": "S", "name": "sulfur atom", "spins": {"S": "triplet", "S⁺": "quartet", "S⁻": "doublet"}, "in_ωB97M-V_eV": {"adiabatic ionisation energy": 10.38, "adiabatic electron affinity": 2.13}}], "thresholds": [{"bond dissociation energy at 0 K": "ZrS → Zr + S", "eV": {"ωB97M-V": 5.45, "PBE0-D3(BJ)": 5.77, "r²SCAN-D4": 5.86, "B2GP-PLYP-D3(BJ)": 5.65, "CCSD(T)": 5.56}, "agreement": "They agree on its sign, and span 0.41 eV (8% of ωB97M-V's).", "of_which_eV": {"zero-point": -0.04, "spin–orbit": -0.03}}, {"dissociative ionisation": "e⁻ + ZrS → Zr⁺ + S + 2 e⁻", "eV": {"ωB97M-V": 12.01, "PBE0-D3(BJ)": 12.1, "r²SCAN-D4": 12.21, "B2GP-PLYP-D3(BJ)": 12.17, "CCSD(T)": 12.18}, "agreement": "They agree on its sign, and span 0.20 eV (2% of ωB97M-V's).", "of_which_eV": {"zero-point": -0.04, "spin–orbit": 0.01}, "dissociation_energy_of_ZrS⁺_into_these_in_ωB97M-V_eV": 5.19}, {"dissociative ionisation": "e⁻ + ZrS → Zr + S⁺ + 2 e⁻", "eV": {"ωB97M-V": 15.84, "PBE0-D3(BJ)": 16.17, "r²SCAN-D4": 16.23, "B2GP-PLYP-D3(BJ)": 15.91, "CCSD(T)": 15.81}, "agreement": "They agree on its sign, and span 0.42 eV (3% of ωB97M-V's).", "of_which_eV": {"zero-point": -0.04, "spin–orbit": -0.03}, "dissociation_energy_of_ZrS⁺_into_these_in_ωB97M-V_eV": 9.02}, {"dissociative attachment": "e⁻ + ZrS → Zr⁻ + S", "eV": {"ωB97M-V": 5.16, "PBE0-D3(BJ)": 5.17, "r²SCAN-D4": 5.19, "B2GP-PLYP-D3(BJ)": 5.46, "CCSD(T)": 5.25}, "agreement": "They agree on its sign, and span 0.30 eV (6% of ωB97M-V's).", "of_which_eV": {"zero-point": -0.04, "spin–orbit": 0.01}, "dissociation_energy_of_ZrS⁻_into_these_in_ωB97M-V_eV": 6.57}, {"dissociative attachment": "e⁻ + ZrS → Zr + S⁻", "eV": {"ωB97M-V": 3.33, "PBE0-D3(BJ)": 3.7, "r²SCAN-D4": 3.73, "B2GP-PLYP-D3(BJ)": 3.65, "CCSD(T)": 3.53}, "agreement": "They agree on its sign, and span 0.40 eV (12% of ωB97M-V's).", "of_which_eV": {"zero-point": -0.04, "spin–orbit": -0.05}, "dissociation_energy_of_ZrS⁻_into_these_in_ωB97M-V_eV": 4.73}, {"ion pair": "e⁻ + ZrS → Zr⁺ + S⁻ + e⁻", "eV": {"ωB97M-V": 9.88, "PBE0-D3(BJ)": 10.03, "r²SCAN-D4": 10.08, "B2GP-PLYP-D3(BJ)": 10.17, "CCSD(T)": 10.16}, "agreement": "They agree on its sign, and span 0.29 eV (3% of ωB97M-V's).", "of_which_eV": {"zero-point": -0.04, "spin–orbit": -0.01}}]}], "notes": ["In ωB97M-V the lowest dissociative ionisation here is e⁻ + ZrS → Zr⁺ + S + 2 e⁻, at 12.01 eV. It's the lowest in the other methods too.", "In ωB97M-V the lowest dissociative attachment here is e⁻ + ZrS → Zr + S⁻, at 3.33 eV. It's the lowest in the other methods too."]}, "structures": [{"species": "ZrS", "spin": "singlet", "⟨S²⟩_in_ωB97M-V": 0.57, "spins_relaxed": ["singlet", "triplet"], "electronic_energies_of_other_low_spins_over_this_one_eV": {"triplet": {"ωB97M-V": 0.11, "PBE0-D3(BJ)": -0.09, "r²SCAN-D4": -0.12, "B2GP-PLYP-D3(BJ)": 0.03}}, "starts_relaxed": {"by the learned potential": 18, "by DFT": 6}, "in_ωB97X-D3(BJ)": {"parts": [{"part": "Zr", "count": 1, "Hirshfeld_charge_e": 0.37, "Hirshfeld_spin": 0.0}, {"part": "S", "count": 1, "distances_Å": {"Zr–S": 2.151}, "Hirshfeld_charge_e": -0.37, "Hirshfeld_spin": 0.0}], "zero_point_energy_eV": 0.036, "harmonic_wavenumbers_cm⁻¹": "578", "atoms_Å": "Zr 0.000 0.000 0.000; S -1.358 -1.651 -0.243"}}, {"species": "ZrS⁺", "spin": "doublet", "⟨S²⟩_in_ωB97M-V": 0.76, "starts_relaxed": {"by DFT": 4}, "in_ωB97X-D3(BJ)": {"parts": [{"part": "Zr", "count": 1, "Hirshfeld_charge_e": 1.17, "Hirshfeld_spin": 1.06}, {"part": "S", "count": 1, "distances_Å": {"Zr–S": 2.126}, "Hirshfeld_charge_e": -0.17, "Hirshfeld_spin": -0.06}], "zero_point_energy_eV": 0.038, "harmonic_wavenumbers_cm⁻¹": "617", "atoms_Å": "Zr 0.000 0.000 0.000; S -1.369 -1.617 -0.180"}}, {"species": "ZrS⁻", "spin": "doublet", "⟨S²⟩_in_ωB97M-V": 0.78, "spins_relaxed": ["doublet", "quartet"], "starts_relaxed": {"by DFT": 8}, "in_ωB97X-D3(BJ)": {"parts": [{"part": "Zr", "count": 1, "Hirshfeld_charge_e": -0.38, "Hirshfeld_spin": 1.02}, {"part": "S", "count": 1, "distances_Å": {"Zr–S": 2.231}, "Hirshfeld_charge_e": -0.62, "Hirshfeld_spin": -0.02}], "zero_point_energy_eV": 0.032, "harmonic_wavenumbers_cm⁻¹": "511", "atoms_Å": "Zr 0.000 0.000 0.000; S -1.466 -1.671 -0.196"}}], "notes_on_the_results": {"doubts": ["CCSD(T) is unsure, since its triples move it by 0.69 eV for e⁻ + ZrS → Zr⁺ + S + 2 e⁻ (and over 0.6 eV for 1 more threshold).", "The methods disagree on the spin of ZrS: the triplet is lower in PBE0-D3(BJ) and r²SCAN-D4, by up to 0.12 eV. The relaxed ZrS is taken as the singlet in every method.", "In ωB97M-V, ZrS is a mixture of spins (⟨S²⟩ is 0.57, against 0.00 for a pure singlet), and no energy is corrected for that.", "In the reference determinant of B2GP-PLYP-D3(BJ), ZrS⁻ is a mixture of spins (⟨S²⟩ is 1.06, against 0.75 for a pure doublet), which makes B2GP-PLYP-D3(BJ) less sure.", "The lowest state of ZrS⁺ at the neutral's structure differs from the neutral's by more than one electron's orbital, so a spectrum's first strong band may be another's.", "In the reference determinant of B2GP-PLYP-D3(BJ), ZrS⁻ at the neutral's structure is a mixture of spins (⟨S²⟩ is 1.02, against 0.75 for a pure doublet), which makes B2GP-PLYP-D3(BJ) less sure.", "In r²SCAN-D4 the adiabatic affinity is above the vertical detachment energy, by up to 0.10 eV in electronic energy, which a method's own lowest structures and states couldn't give. These are single points on ωB97X-D3(BJ)'s, so at least one of the two values is poor there."]}, "run_times": ["search over shapes, conformers and spins, with the learned potential OrbMol-v2 (2 atoms): 15 s on 4 vCPUs (Intel Xeon).", "ωB97X-D3(BJ) relaxations of a neutral species, with its vibrations, and its single points in four functionals and with spin–orbit coupling, and its ions at that structure, its Hartree–Fock orbitals and its dipole in small fields, in PySCF, 3 runs (1 to 2 atoms): 23 to 179 s each on 4 vCPUs (AMD EPYC, Intel Xeon).", "CCSD(T) in a quadruple-zeta basis, in PySCF, 9 runs (1 to 2 atoms): 6 to 142 s each on 4 vCPUs (AMD EPYC, Intel Xeon).", "ωB97X-D3(BJ) relaxations of a cation, with its vibrations, and its single points in four functionals and with spin–orbit coupling, in PySCF, 3 runs (1 to 2 atoms): 10 to 86 s each on 4 vCPUs (AMD EPYC).", "ωB97X-D3(BJ) relaxations of an anion, with its vibrations, and its single points in four functionals and with spin–orbit coupling, in PySCF, 3 runs (1 to 2 atoms): 16 to 175 s each on 4 vCPUs (AMD EPYC).", "a repeat of two charges' ωB97M-V single points, for the orbital between them, in PySCF, 2 runs (2 atoms): 26 to 40 s each on 4 vCPUs (Intel Xeon)."]}